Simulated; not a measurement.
{"formula": "MgV2O2(PO4)2", "space_group": "P1", "property": "Bader charges", "method": {"name": "r²SCAN+U (U = 1 eV on V), with Bader's analysis of the density", "program": "our DFT code", "known_error": "In our tests on over 100 crystals, our DFT code's and VASP's mean charges of an element differed by 0.01 e in the median, and by about 0.3 e at most, in perchlorates, where our DFT code's match a calculation with all the electrons."}, "notes": ["Sites are numbered by element in the order of the structure's list, and are given only where an element's atoms differ by 0.05 e or more.", "A Bader charge is not an oxidation state: in a salt it's usually smaller, and in an alloy it also counts how the atoms share the space.", "Our own script averages the atoms' charges, and gives any maximum of the density on a bond between two like atoms of a non-metal or metalloid to those atoms.", "The remaining notes are on the crystal's structure and ground state.", "r²SCAN+U can choose the wrong magnetic order, or give one to a crystal that really has none.", "A U can give moments to a compound with one d electron that really has none, as it does the metal SrVO₃, and VO₂, whose ions really pair."], "caution": "The crystal's structure or ground state is in some doubt; see the notes after the results.", "values": {"mean_charges_e": {"Mg": 1.78, "V": 2.28, "P": 3.89, "O": -1.41}, "charges_of_unlike_sites_e": {"O1": -1.44, "O2": -1.54, "O3": -1.45, "O4": -1.54, "O5": -1.48, "O6": -1.53, "O7": -0.94, "O8": -1.16, "O9": -1.51, "O10": -1.53}, "mean_basin_volumes_Å3": {"Mg": 5.0, "V": 6.9, "P": 2.8, "O": 14.6}}, "structure": {"cell": {"a": 5.191, "b": 5.318, "c": 6.967, "alpha": 107.39, "beta": 107.39, "gamma": 97.47}, "sites": [["Mg", "1a", 0, 0, 0], ["V", "1a", 0.7465, 0.3701, 0.7959], ["V", "1a", 0.7431, 0.4009, 0.308], ["P", "1a", 0.08, 0.0162, 0.5346], ["P", "1a", 0.4232, 0.7467, 0.0335], ["O", "1a", 0.0549, 0.7128, 0.4342], ["O", "1a", 0.1155, 0.6382, 0.8826], ["O", "1a", 0.3809, 0.1558, 0.6813], ["O", "1a", 0.4276, 0.0519, 0.1293], ["O", "1a", 0.4903, 0.6052, 0.1947], ["O", "1a", 0.6312, 0.7173, 0.9126], ["O", "1a", 0.6759, 0.4284, 0.5303], ["O", "1a", 0.8449, 0.3234, 0.0402], ["O", "1a", 0.906, 0.0606, 0.6851], ["O", "1a", 0.985, 0.1319, 0.353]], "relaxed_in": "r²SCAN+U (U = 1 eV on V)", "starting_structure": "a calculated one from the Materials Project"}, "ground_state": {"method": "r²SCAN+U", "program": "our DFT code", "energy_above_hull_meV_per_atom": 33, "magnetic_order": "ferromagnetic", "kind_of_order_is_decided_in_this_method": false}, "notes_on_the_results": {"notes": ["The remaining notes are on the crystal's structure and ground state.", "The crystal lies 33 meV per atom above another structure of this formula, one built by analogy with a form of NiV₂P₂O₁₀, in space group P2_1/c.", "The magnetic order is undecided, since the lowest states are too close to rank with confidence.", "The gap depends on the order: in r²SCAN+U and on the same k-points, another state, with opposed spins and no net moment, has a gap that is 0.18 eV wider."]}, "run_times": {"this_property": ["Our DFT code, r²SCAN+U single point with Bader charges (15 atoms, 288 k-points, spin-polarised): 72 s on 16 vCPUs (AMD EPYC)."]}}